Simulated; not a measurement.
{"title": "On InF₃(01-12), one In atom takes 3 OiPr in exchange for the surface's halide", "sort": "ligand exchange", "process": "A model of a step in thermal atomic layer etching. Materials and reagents are varied systematically, so this pair needn't be a known or workable etch.", "surface": "InF₃(01-12). The reacting atom is one of the top In atoms, chosen for its low coordination. It starts with 6 F as neighbours, of which no F is terminal.", "notation": "Each energy is that of its equation's right side less the left, so it's negative where energy is released. What isn't in square brackets is a gas. OiPr is isopropoxide.", "series": [{"series": "On fluorides and fluorinated surfaces, a metal atom takes 3 OiPr in exchange for the surface's halide", "what_changes": "the surface", "here": "InF₃(01-12)"}, {"series": "On InF₃(01-12), one In atom takes 3 of an anionic ligand in exchange for the surface's halide", "what_changes": "the ligand", "here": "OiPr"}, {"series": "On InF₃(01-12), one In atom takes one OiPr after another", "what_changes": "their number", "here": 3}, {"series": "On fluorides and fluorinated surfaces, a metal atom takes as many OiPr as its valence", "what_changes": "the surface", "here": "InF₃(01-12)"}], "method": {"slab": "The slab was cut from the crystal, at r²SCAN+rVV10's lattice, as a stoichiometric and nonpolar one whose ending the learned potential PET-MAD chose. Both its sides were relaxed in r²SCAN+rVV10 before its lowest atoms were held. As it relaxed, the face rebuilt itself, so that its top octahedra share edges in pairs, and none has a terminal F. For this record DFT relaxed all but the 24 held atoms of the slab's 96 (In₂₄F₇₂), in a periodic cell of 11.46 by 11.74 Å at 61° (1.17 nm²) that is 30 Å high.", "dft": "Plane-wave PAW DFT in our DFT code, with a cutoff of 570 eV (around which the plane waves fade out), the Γ point alone, Gaussian smearing of 0.02 eV and a dipole correction. Each gas is one molecule in a box, at the same cutoff. Structures were converged on r²SCAN+rVV10's own forces, to 0.03 eV/Å unless a doubt says otherwise, by our optimiser, in which a learned potential only chooses the next point. Each energy is then a single point with a search for lower electronic states, magnetic ones included. The values in HSE06-D3(BJ), rev-vdW-DF2, RPBE and ωB97M-V are such single points on r²SCAN+rVV10's structures, and not those methods' own minima or saddles. RPBE has no dispersion term, so can put a state that dispersion binds, as it does a large adsorbed molecule, far too high.", "search": "Each changed surface was searched with the potential PET-MAD-S 1.6, learned from r²SCAN without spin, with D3(BJ) added, in 432 to 480 relaxations from random starts, short hot dynamics, ligands placed anew and hops of anions. Only forms in which every ligand is whole and bonded to the reacting atom, and no other metal atom has moved by over 1.6 Å, were counted. Those counts include a deeper search, from new starts and with more moves of anions, for the surface with 2 OiPr on its In atom and 2 F fewer, the surface with 3 OiPr on its In atom and 3 F fewer and the surface without its In atom and 3 F. The vacancy was also searched without the limit on moves, which found nothing over 0.1 eV below the given form. More starts were then made from these states' forms and their relatives' (with other ligands, or more or fewer, on this slab or a like one), and most were first relaxed and ranked with a second learned potential. Such a start led DFT to the given form of [the surface without its In atom and 3 F]. This record's counts and times leave out that ranking, and the starts that weren't kept. Molecules' shapes and spins were searched with the learned potential OrbMol-v2. DFT relaxed the lowest one or few of each, and its own lowest is given. A lower form may exist.", "crystal": "The bulk crystal is InF₃ in the space group R-3c, relaxed in r²SCAN+rVV10, with a 5×5×5 mesh of k-points."}, "known_errors": ["This sort missed our check against the temperatures at which chlorosilanes and TiCl₄ begin to etch fluoride powders, which tests only an order. Over 17 cases, the energy of an atom's whole removal from one flat face in r²SCAN+rVV10 put 28 of 38 like pairs (74%) in the measured order, where the mark was 75% and chance gives 50%. Those cases rest on seven slabs, and no other ligand or sort of surface was tested.", "A search with twice the effort and another seed led DFT to a form of one of the changed surfaces over 0.1 eV lower in 11 of 46 repeated cases (by up to 1.33 eV). Those repeats were made without any deeper search. On halides, slabs with 1.5 to 2.1 times the atoms changed 12 cases' energies by 0.076 eV on average (2.1% of their mean size), and by at most 0.22. VASP, on the same structures and where it found the same total moments, changed 26 cases' energies by 0.035 eV on average (1.3% of their mean size), and by at most 0.18. A finer k-mesh changed 24 cases' energies by 0.007 eV on average (0.2% of their mean size), and by at most 0.08.", "With two or more ligands on the atom, one search alone can miss a far lower form. ", "Molecules and crystals passed our check of the changes between like cases, against measured or tabulated enthalpies, which include the vibrations that these energies lack. r²SCAN+rVV10's mean errors, with their shares of the enthalpies' mean size, were 0.17 eV (5%) for 19 sublimations of halides, 0.10 eV (9%) for 13 gaseous dimers and adducts, 0.31 eV (33%) for 9 gas reactions that each exchange two to four F for Cl (half of it from InF₃ alone) and 0.33 eV (35%) for 4 reactions that form gaseous acetylacetonates. In the first two groups its values mostly lie above the enthalpies. On r²SCAN+rVV10's structures the four shares were 4, 8, 50 and 52% in HSE06-D3(BJ); 11, 10, 39 and 46% in rev-vdW-DF2; 43, 42, 41 and 53% in RPBE; 4, 5, 35 and 24% in ωB97M-V.", "Energies are electronic ones, extrapolated to no smearing, with no zero-point, thermal or entropy terms and no spin–orbit coupling. They hold for this slab and coverage, and the slab's size wasn't varied for this case.", "These are differences between minima. No barrier was calculated, nor any decomposition of the ligands, and each gas is the one written molecule, though some would condense or form larger ones."], "values": [{"quantity": "energy to take up the last ligand from its acid", "definition": "[the surface with 2 OiPr on its In atom and 2 F fewer] + iPrOH → [the surface with 3 OiPr on its In atom and 3 F fewer] + HF", "eV": {"r²SCAN+rVV10": 0.59, "HSE06-D3(BJ)": 0.59, "rev-vdW-DF2": 0.54, "RPBE": 1.36, "ωB97M-V": 0.52}, "agreement": "The 4 methods with dispersion agree on the sign, and span 0.07 eV, or 12% of r²SCAN+rVV10's value. RPBE, without dispersion, has the same sign as r²SCAN+rVV10."}, {"quantity": "energy for the atom to leave with its ligands", "definition": "[the surface with 3 OiPr on its In atom and 3 F fewer] → [the surface without its In atom and 3 F] + In(OiPr)₃", "eV": {"r²SCAN+rVV10": 4.87, "HSE06-D3(BJ)": 4.44, "rev-vdW-DF2": 3.84, "RPBE": 0.81, "ωB97M-V": 4.87}, "agreement": "The 4 methods with dispersion agree on the sign, and span 1.03 eV, or 21% of r²SCAN+rVV10's value. RPBE, without dispersion, has the same sign as r²SCAN+rVV10."}, {"quantity": "energy for the atom to leave as its plain halide", "definition": "[the starting surface] → [the surface without its In atom and 3 F] + InF₃", "eV": {"r²SCAN+rVV10": 4.86, "HSE06-D3(BJ)": 4.41, "rev-vdW-DF2": 3.85, "RPBE": 2.49, "ωB97M-V": 4.68}, "agreement": "The 4 methods with dispersion agree on the sign, and span 1.01 eV, or 21% of r²SCAN+rVV10's value. RPBE, without dispersion, has the same sign as r²SCAN+rVV10."}, {"quantity": "energy of the whole removal from this site", "definition": "[the starting surface] + 3 iPrOH → [the surface without its In atom and 3 F] + In(OiPr)₃ + 3 HF", "eV": {"r²SCAN+rVV10": 5.63, "HSE06-D3(BJ)": 5.15, "rev-vdW-DF2": 4.54, "RPBE": 3.67, "ωB97M-V": 5.48}, "agreement": "The 4 methods with dispersion agree on the sign, and span 1.09 eV, or 19% of r²SCAN+rVV10's value. RPBE, without dispersion, has the same sign as r²SCAN+rVV10."}, {"quantity": "energy of the whole removal from the bulk crystal", "definition": "[one In atom's share of the bulk crystal] + 3 iPrOH → In(OiPr)₃ + 3 HF", "eV": {"r²SCAN+rVV10": 4.44, "HSE06-D3(BJ)": 4.07, "rev-vdW-DF2": 3.63, "RPBE": 3.13, "ωB97M-V": 4.31}, "agreement": "The 4 methods with dispersion agree on the sign, and span 0.81 eV, or 18% of r²SCAN+rVV10's value. RPBE, without dispersion, has the same sign as r²SCAN+rVV10."}], "notes": ["In the search for the surface with 2 OiPr on its In atom and 2 F fewer, the learned potential met a form 0.33 eV below its own lowest, in which a ligand was no longer bonded to the reacting atom, and which DFT didn't calculate. That form was passed over, so the state may be metastable.", "In the search for the surface with 3 OiPr on its In atom and 3 F fewer, the learned potential met a form 0.60 eV below its own lowest, in which a ligand was no longer bonded to the reacting atom, and which DFT didn't calculate. That form was passed over, so the state may be metastable."], "states": {"about": "All of these are r²SCAN+rVV10's, unless a key names another method. An atom's number is its place in the cell, and a bonded neighbour is any atom within about 1.3 times the sum of the covalent radii. A slab's gap and edges are those of the whole thin slab at its k-points, surface states and underside included, so they aren't the material's own. Where a molecule has no bound empty level, its LUMO is a state of its box. The dipole is the whole cell's, and is positive where its positive end is on top. Numbers differ from state to state. Positions are those of the reacting atom, its ligands and their bonded neighbours, or of the atoms around a vacancy, with the vacuum along +z.", "each": [{"state": "the starting surface", "formula": "In₂₄F₇₂", "bonded_neighbours_Å": {"In22": "F41 2.08, F42 2.08, F74 2.09, F86 2.09, F88 2.10, F91 2.13"}, "bonds_that_tie_it_to_the_surface_Å": {"In22": [2.08, 2.08, 2.09, 2.09, 2.1, 2.13]}, "bader_charges_e": {"In22": 2.23}, "gap_eV": {"r²SCAN+rVV10": 4.75, "HSE06-D3(BJ)": 6.19}, "band_edges_from_the_vacuum_eV": {"r²SCAN+rVV10": {"highest_filled": -9.62, "lowest_empty": -4.87}, "HSE06-D3(BJ)": {"highest_filled": -10.73, "lowest_empty": -4.55}}, "dipole_e_Å": -0.01, "positions_Å": "In22 2.01 -0.08 14.93; F41 0.46 1.10 15.64; F42 1.37 0.62 13.08; F74 3.32 1.38 15.64; F86 3.42 -1.03 13.72; F88 0.45 -1.48 14.90; F91 3.22 -1.28 16.20"}, {"state": "the surface with 2 OiPr on its In atom and 2 F fewer", "formula": "In₂₄C₆H₁₄O₂F₇₀", "other_starts_relaxed_by_dft_lie_higher_by_eV": [0.03, 0.08], "bonded_neighbours_Å": {"In22": "F84 2.09, F42 2.10, F41 2.10, F86 2.15, O106 2.16, O95 2.16"}, "bonds_that_tie_it_to_the_surface_Å": {"In22": [2.09, 2.1, 2.1, 2.15]}, "ligands'_bonds_to_metal_atoms_Å": ["OiPr: O95–In22 2.16, O95–In24 2.16", "OiPr: O106–In20 2.08, O106–In22 2.16"], "rise_from_its_starting_place_Å": 0.11, "bader_charges_e": {"In22": 2.15, "O95": -1.17, "O106": -1.17, "sum over the ligands": -1.16}, "gap_eV": {"r²SCAN+rVV10": 2.91, "HSE06-D3(BJ)": 4.07}, "dipole_e_Å": 0.58}, {"state": "the surface with 3 OiPr on its In atom and 3 F fewer", "formula": "In₂₄C₉H₂₁O₃F₆₉", "other_starts_relaxed_by_dft_lie_higher_by_eV": [0.0, 0.12, 0.83], "bonded_neighbours_Å": {"In22": "F83 2.09, F41 2.15, F85 2.17, O94 2.15, O116 2.18, O105 2.24"}, "bonds_that_tie_it_to_the_surface_Å": {"In22": [2.09, 2.15, 2.17]}, "ligands'_bonds_to_metal_atoms_Å": ["OiPr: O94–In21 2.14, O94–In22 2.15", "OiPr: O105–In22 2.24, O105–In24 2.12", "OiPr: O116–In20 2.09, O116–In22 2.18"], "rise_from_its_starting_place_Å": 0.31, "bader_charges_e": {"In22": 2.12, "O94": -1.16, "O105": -1.19, "O116": -1.17, "sum over the ligands": -1.79}, "gap_eV": {"r²SCAN+rVV10": 2.86, "HSE06-D3(BJ)": 4.04}, "band_edges_from_the_vacuum_eV": {"r²SCAN+rVV10": {"highest_filled": -6.37, "lowest_empty": -3.51}, "HSE06-D3(BJ)": {"highest_filled": -7.22, "lowest_empty": -3.19}}, "dipole_e_Å": 0.84, "positions_Å": "In20 4.85 2.50 14.90; In21 -0.77 2.45 14.91; In22 2.00 -0.05 15.25; In24 4.35 -2.50 14.88; F41 1.27 0.55 13.31; F83 3.38 -0.90 13.92; F85 0.43 -1.53 15.10; O94 0.37 1.07 16.08; C95 -0.37 0.66 17.27; C96 -0.77 1.88 18.08; C97 0.41 -0.32 18.11; H98 -1.27 0.14 16.93; H99 -1.45 2.54 17.53; H100 0.10 2.45 18.38; H101 -1.32 1.55 18.97; H102 1.21 0.16 18.69; H103 0.84 -1.11 17.50; H104 -0.26 -0.80 18.82; O105 3.33 -1.44 16.41; C106 3.42 -1.90 17.76; C107 4.86 -2.30 18.06; C108 2.48 -3.07 18.08; H109 3.15 -1.05 18.40; H110 4.97 -2.55 19.11; H111 5.13 -3.20 17.49; H112 5.56 -1.51 17.82; H113 2.92 -4.01 17.75; H114 1.52 -2.96 17.59; H115 2.32 -3.13 19.16; O116 3.33 1.54 15.95; C117 3.33 1.80 17.38; C118 3.07 3.27 17.66; C119 4.63 1.35 18.02; H120 2.50 1.22 17.79; H121 3.85 3.90 17.23; H122 3.08 3.44 18.74; H123 2.09 3.57 17.29; H124 5.45 2.03 17.77; H125 4.89 0.35 17.69; H126 4.52 1.36 19.11"}, {"state": "iPrOH", "formula": "C₃H₈O", "bonded_neighbours_Å": {"H1": "O2 0.96"}, "bader_charges_e": {"H1": 0.55, "O2": -1.11}}, {"state": "HF", "formula": "HF", "bonded_neighbours_Å": {"H1": "F2 0.92"}, "bader_charges_e": {"H1": 0.72, "F2": -0.72}}, {"state": "the surface without its In atom and 3 F", "formula": "In₂₃F₆₉", "other_starts_relaxed_by_dft_lie_higher_by_eV": [0.22, 0.49, 0.71, 0.75], "bonded_neighbours_Å": {"F41": "In21 2.05, In8 2.10", "In21": "F40 1.93, F34 2.05, F41 2.05, F81 2.09, F69 2.09", "F40": "In21 1.93", "F84": "In9 2.07, In23 2.17", "F72": "In20 2.10, In17 2.14", "In23": "F59 2.07, F75 2.09, F68 2.10, F87 2.10, F74 2.15, F84 2.17", "F87": "In23 2.10, In9 2.14", "In9": "F84 2.07, F77 2.09, F82 2.10, F88 2.10, F43 2.10, F87 2.14"}, "gap_eV": {"r²SCAN+rVV10": 3.93, "HSE06-D3(BJ)": 5.39}, "dipole_e_Å": -0.36, "positions_Å": "In9 -5.19 -0.58 14.92; In21 -0.12 1.24 14.42; In23 -7.16 -3.26 14.96; F40 -0.06 1.31 16.34; F41 1.30 0.51 13.12; F72 3.00 3.24 15.85; F84 -6.94 -1.30 14.07; F87 -6.02 -2.05 16.24"}, {"state": "In(OiPr)₃", "formula": "InC₉H₂₁O₃", "other_starts_relaxed_by_dft_lie_higher_by_eV": [0.08], "bonded_neighbours_Å": {"In1": "O13 1.99, O24 1.99, O2 1.99"}, "bader_charges_e": {"In1": 1.77, "O2": -1.14, "O13": -1.15, "O24": -1.15}, "homo_lumo_gap_eV": {"r²SCAN+rVV10": 4.07, "HSE06-D3(BJ)": 5.22}, "positions_Å": "In1 9.43 10.61 9.59; O2 9.96 9.41 8.09; C3 10.74 8.26 8.39; C4 12.09 8.65 8.98; C5 9.98 7.31 9.29; H6 10.91 7.77 7.42; H7 11.94 9.12 9.96; H8 12.73 7.78 9.13; H9 12.60 9.35 8.33; H10 9.01 7.07 8.86; H11 10.53 6.38 9.45; H12 9.82 7.77 10.28; O13 8.46 12.30 9.21; C14 7.97 12.58 7.89; C15 7.12 13.83 7.99; C16 7.17 11.40 7.34; H17 8.82 12.77 7.22; H18 7.71 14.65 8.41; H19 6.27 13.66 8.65; H20 6.76 14.13 7.01; H21 6.34 11.18 8.01; H22 7.80 10.51 7.25; H23 6.77 11.62 6.35; O24 9.83 10.13 11.48; C25 9.54 11.04 12.53; C26 10.09 10.43 13.81; C27 10.13 12.42 12.26; H28 8.45 11.14 12.63; H29 11.18 10.34 13.73; H30 9.85 11.06 14.67; H31 9.67 9.44 13.97; H32 9.69 12.85 11.35; H33 9.92 13.11 13.08; H34 11.21 12.34 12.14"}, {"state": "InF₃", "formula": "InF₃", "bonded_neighbours_Å": {"In1": "F4 1.92, F3 1.92, F2 1.92"}, "bader_charges_e": {"In1": 2.05, "F4": -0.68}}]}, "run_times": ["r²SCAN+rVV10 relaxation in our DFT code, with the learned potential PET-MAD choosing the steps, 18 runs (92 to 126 atoms): 27 to 287 s each on 16 vCPUs (AMD EPYC, AMD EPYC 9755, Intel Xeon).", "r²SCAN+rVV10 single point in our DFT code, with a search for lower electronic states, 18 runs (92 to 126 atoms): 34 to 182 s each on 16 vCPUs (AMD EPYC, AMD EPYC 9755, Intel Xeon, Intel Xeon 6975P-C).", "search for low forms with the learned potential PET-MAD and D3(BJ), 9 runs (92 to 126 atoms): 1,226 to 2,968 s each on 16 vCPUs (AMD EPYC, Intel Xeon).", "search for low forms with the learned potential PET-MAD and D3(BJ) (96 atoms): 1,426 s on 32 vCPUs (AMD EPYC).", "rev-vdW-DF2 single point in our DFT code, with a search for lower electronic states, 5 runs (92 to 126 atoms): 29 to 127 s each on 16 vCPUs (AMD EPYC, AMD EPYC 9755, Intel Xeon).", "RPBE single point in our DFT code, with a search for lower electronic states, 5 runs (92 to 126 atoms): 19 to 159 s each on 16 vCPUs (AMD EPYC, AMD EPYC 9755, Intel Xeon).", "HSE06-D3(BJ) single point in our DFT code, with a search for lower electronic states, 2 runs (92 to 96 atoms): 15 s each on one H200.", "ωB97M-V single point in our DFT code, with a search for lower electronic states, 2 runs (92 to 96 atoms): 20 to 52 s each on one H200.", "HSE06-D3(BJ) single point in our DFT code, with a search for lower electronic states (116 atoms): 470 s on 16 vCPUs (Intel Xeon).", "ωB97M-V single point in our DFT code, with a search for lower electronic states (116 atoms): 2,395 s on 16 vCPUs (Intel Xeon).", "HSE06-D3(BJ) single point in our DFT code, with a search for lower electronic states, 2 runs (92 to 126 atoms): 12 to 23 s each on one H100.", "ωB97M-V single point in our DFT code, with a search for lower electronic states, 2 runs (92 to 126 atoms): 25 to 41 s each on one H100.", "search for a molecule's low forms with the learned potential OrbMol-v2, 4 runs (2 to 34 atoms): 16 to 157 s each on 8 vCPUs (AMD EPYC).", "r²SCAN+rVV10 relaxation of a molecule in our DFT code, with the learned potential OrbMol-v2 choosing the steps, 5 runs (2 to 34 atoms): 12 to 274 s each on 16 vCPUs (AMD EPYC, Intel Xeon).", "r²SCAN+rVV10 single point of a molecule in our DFT code, with a search for lower electronic states, 3 runs (2 to 12 atoms): 32 to 40 s each on 8 vCPUs (AMD EPYC).", "rev-vdW-DF2 single point of a molecule in our DFT code, with a search for lower electronic states, 3 runs (2 to 12 atoms): 18 to 24 s each on 8 vCPUs (AMD EPYC).", "RPBE single point of a molecule in our DFT code, with a search for lower electronic states, 3 runs (2 to 12 atoms): 9 to 14 s each on 8 vCPUs (AMD EPYC).", "HSE06-D3(BJ) single point of a molecule in our DFT code, with a search for lower electronic states, 3 runs (2 to 12 atoms): 19 to 32 s each on 8 vCPUs (AMD EPYC).", "a run of our DFT code that needed more memory (12 atoms): 41 s on 8 vCPUs (AMD EPYC).", "ωB97M-V single point of a molecule in our DFT code, with a search for lower electronic states (12 atoms): 16 s on one H200.", "ωB97M-V single point of a molecule in our DFT code, with a search for lower electronic states, 2 runs (2 to 4 atoms): 58 to 66 s each on 8 vCPUs (AMD EPYC).", "r²SCAN+rVV10 single point of a molecule in our DFT code, with a search for lower electronic states, 2 runs (34 atoms): 146 to 157 s each on 16 vCPUs (AMD EPYC 9755, Intel Xeon).", "rev-vdW-DF2 single point of a molecule in our DFT code, with a search for lower electronic states (34 atoms): 44 s on 16 vCPUs (AMD EPYC).", "RPBE single point of a molecule in our DFT code, with a search for lower electronic states (34 atoms): 50 s on 16 vCPUs (AMD EPYC).", "HSE06-D3(BJ) single point of a molecule in our DFT code, with a search for lower electronic states (34 atoms): 24 s on one H100.", "ωB97M-V single point of a molecule in our DFT code, with a search for lower electronic states (34 atoms): 26 s on one H100.", "r²SCAN+rVV10 single point of the bulk crystal in our DFT code, with a search for lower electronic states (8 atoms): 4 s on 16 vCPUs (AMD EPYC).", "rev-vdW-DF2 single point of the bulk crystal in our DFT code, with a search for lower electronic states (8 atoms): 5 s on 16 vCPUs (AMD EPYC).", "RPBE single point of the bulk crystal in our DFT code, with a search for lower electronic states (8 atoms): 4 s on 16 vCPUs (AMD EPYC).", "HSE06-D3(BJ) single point of the bulk crystal in our DFT code, with a search for lower electronic states (8 atoms): 83 s on 16 vCPUs (AMD EPYC).", "ωB97M-V single point of the bulk crystal in our DFT code, with a search for lower electronic states (8 atoms): 22 s on one H200."]}